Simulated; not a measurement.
{"formula": "La3Mg4Sn4", "space_group": "Immm", "property": "orbital make-up of the electronic states", "method": {"name": "r²SCAN, with Löwdin's projections of the states", "program": "our DFT code", "known_error": "In our tests on 61 crystals, our DFT code and VASP agreed within 0.05 eV on a centre and 1 point on a share nine times in ten, but another choice of orbitals often changes a share by 10 to 60% of itself, and typically moves a centre by 0.1 eV, or by 0.3 for an early metal's d and 0.7 for a metal's p."}, "notes": ["Our DFT code projects the states on free atoms' orbitals, made orthogonal by Löwdin's method, and our own script averages over energy, so counts and shares are approximate.", "A shell's centre is the mean energy of the middle 80% of its filled states, over all its element's atoms, and its marks are the means around their 10% and 90% points. Its count includes its share of the bonds, so a formally empty shell has one too.", "Energies are from the Fermi level, and states are counted down to −12 eV, or −17 for La 5d, Sn 5s and Sn 5p. A shell may have gaps between its marks, so its centre is a mean and needn't be a level. Weight in a distant band can pull a mark far out, and the centre too.", "Densities of states are of both spins, and are converged to about 5%, except beside narrow peaks and in dips. Those at the Fermi level are averaged over about 0.1 eV, so beside a steep edge they take in its tail.", "The rest of the states lies in shells that aren't named, such as most elements' outer s, or in no orbital, as between the atoms. Most metals' empty p shells aren't projected on, so their neighbours' counts and shares take in part of that weight.", "The d shell of La is wide enough to take in part of the neighbours' states, so its weight in the filled states and at the Fermi level can be too high.", "The f shell of La is empty in the free atom, so its count is mixed in from other states, and its weight in the filled states and at the Fermi level depends much on the projection.", "These states are calculated without spin–orbit coupling, which would split Sn 5p."], "caution": "The crystal's structure or ground state is in some doubt; see the notes after the results.", "values": {"filled_shells": {"La 5d": {"electrons_per_atom": 2.3, "centre_eV": -2.14, "lower_mark_eV": -6.3, "upper_mark_eV": -0.4}, "La 4f": {"electrons_per_atom": 0.1, "centre_eV": -1.41, "lower_mark_eV": -3.8, "upper_mark_eV": -0.2}, "Sn 5s": {"electrons_per_atom": 1.5, "centre_eV": -7.71, "lower_mark_eV": -8.6, "upper_mark_eV": -5.3}, "Sn 5p": {"electrons_per_atom": 3.6, "centre_eV": -2.33, "lower_mark_eV": -4.2, "upper_mark_eV": -1.0}}, "states_at_the_fermi_level_per_eV_per_atom": 0.4, "mean_states_per_eV_per_atom_in_ranges_from_the_fermi_level": {"−1.5 to 0 eV": 0.4, "−0.3 to 0 eV": 0.34, "0 to 0.3 eV": 0.53, "0 to 1.5 eV": 0.9}, "shares_at_the_fermi_level_percent": {"La 5d": 54, "Sn 5p": 15, "La 4f": 5, "Sn 5s": 2, "the rest": 24}, "states_at_the_fermi_level_per_eV_per_atom_of_its_element": {"La 5d": 0.8, "La 4f": 0.079, "Sn 5s": 0.026, "Sn 5p": 0.16}}, "structure": {"cell": {"a": 4.603, "b": 8.508, "c": 15.575}, "sites": [["La", "2a", 0, 0, 0], ["La", "4j", 0.5, 0, 0.3899], ["Mg", "8l", 0, 0.31, 0.3243], ["Sn", "4h", 0, 0.2183, 0.5], ["Sn", "4i", 0, 0, 0.2278]], "relaxed_in": "r²SCAN", "starting_structure": "a calculated one from the Alexandria database"}, "ground_state": {"method": "r²SCAN", "program": "our DFT code", "energy_above_hull_meV_per_atom": 37, "magnetic_order": "ferromagnetic"}, "notes_on_the_results": {"notes": ["Within 1.5 eV of the Fermi level the density of states, per eV and atom and averaged over about 0.1 eV, is highest (2.78) at the upper end of that range. Within 1.5 eV of the Fermi level it is lowest (0.25) at −0.40 eV.", "The remaining notes are on the crystal's structure and ground state.", "DFT often gives a metal weak moments that the real one lacks, so this one's may not be real."]}, "run_times": {"this_property": ["Our DFT code, r²SCAN single point with density of states (11 atoms, 8×8×8 k-mesh, 15×15×15 k-mesh for the density of states, spin-polarised): 3.3 min on 16 vCPUs (AMD EPYC)."]}}